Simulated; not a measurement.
{"series": "Al–Al pairs in conductors", "what_changes": "the host", "about": "These values are gathered from the members' own records, and the series may have further members that aren't given here. A pair of members is compared in the methods that have both. The methods disagree on it if two put it in opposite orders, each by more than any stated margin, and it's otherwise too close to tell if one is within that margin. Signs are counted likewise. A percentage is null where the mean size is within the margin. Agreement between methods doesn't show that they're right.", "quantities": [{"quantity": "the greatest binding energy among the forms calculated, positive where the two attract, in eV", "methods_and_checks": ["Plane-wave PAW DFT in VASP 6.6.1, at 0 K and with no zero-point energy, in one periodic supercell of the ideal crystal. The learned potential PET-MAD proposed starts, and r²SCAN relaxed them. PBEsol and RPBE are single points on those structures, scaled to each one's own volume, and might themselves prefer others. All three share r²SCAN's corrections for a denser k-mesh and for elastic images. Against five measured pairs of substitutional metals in Cu and Ag, r²SCAN's mean error is 0.03 eV (29%), and it missed our mark on their differences, so close members may be out of order. It binds six measured pairs with interstitial guests in Nb and Ta 8 to 80% too weakly, which met our mark for two interstitials, and missed it for an interstitial with a substitutional guest. Compounds haven't been checked. In three tests in Al and Cu, a larger cell moved r²SCAN's values by 0.001 to 0.08 eV (2 to 60%)."], "members": [{"member": "Cu, with Al (in place of Cu)", "note": "r²SCAN's are 3.58 Å apart. Its own record lists doubts.", "r²SCAN": 0.012, "PBEsol": 0.009, "RPBE": 0.013}, {"member": "Ir, with Al (in place of Ir)", "note": "r²SCAN's are 4.72 Å apart.", "r²SCAN": -0.063, "PBEsol": -0.047, "RPBE": -0.05}, {"member": "Mo, with Al (in place of Mo)", "note": "r²SCAN's are 5.23 Å apart. Its own record lists doubts.", "r²SCAN": 0.028, "PBEsol": 0.031, "RPBE": 0.023}, {"member": "NiSi, with Al (in place of Si)", "note": "r²SCAN's are 2.98 Å apart.", "r²SCAN": 0.013, "PBEsol": 0.008, "RPBE": 0.014}, {"member": "Rh, with Al (in place of Rh)", "note": "r²SCAN's are 4.66 Å apart.", "r²SCAN": -0.037, "PBEsol": -0.022, "RPBE": -0.026}, {"member": "Ru, with Al (in place of Ru)", "note": "r²SCAN's are 5.05 Å apart. Its own record lists doubts.", "r²SCAN": 0.098, "PBEsol": 0.099, "RPBE": 0.085}], "agreement": {"margin": 0.02, "all methods": {"on_each_member's_sign": {"agree": 4, "disagree": 0, "too_close_to_tell": 2}, "on_each_pair's_order": {"agree": 12, "disagree": 0, "too_close_to_tell": 3}}, "PBEsol against r²SCAN": {"on_each_member's_sign": {"agree": 4, "disagree": 0, "too_close_to_tell": 2}, "on_each_pair's_order": {"agree": 12, "disagree": 0, "too_close_to_tell": 3}, "mean_difference": 0.0045, "mean_absolute_difference_as_percent_of_the_mean_size": 17.1, "mean_absolute_difference_in_changes_between_members_as_percent_of_their_mean_size": 16.1}, "RPBE against r²SCAN": {"on_each_member's_sign": {"agree": 4, "disagree": 0, "too_close_to_tell": 2}, "on_each_pair's_order": {"agree": 12, "disagree": 0, "too_close_to_tell": 3}, "mean_difference": 0.00133, "mean_absolute_difference_as_percent_of_the_mean_size": 17.5, "mean_absolute_difference_in_changes_between_members_as_percent_of_their_mean_size": 17.8}}}, {"quantity": "the binding energy of the closest form calculated (r²SCAN's lowest of any within 0.15 Å of the least distance), positive where the two attract, in eV", "methods_and_checks": ["Plane-wave PAW DFT in VASP 6.6.1, at 0 K and with no zero-point energy, in one periodic supercell of the ideal crystal. The learned potential PET-MAD proposed starts, and r²SCAN relaxed them. PBEsol and RPBE are single points on those structures, scaled to each one's own volume, and might themselves prefer others. All three share r²SCAN's corrections for a denser k-mesh and for elastic images. Against five measured pairs of substitutional metals in Cu and Ag, r²SCAN's mean error is 0.03 eV (29%), and it missed our mark on their differences, so close members may be out of order. It binds six measured pairs with interstitial guests in Nb and Ta 8 to 80% too weakly, which met our mark for two interstitials, and missed it for an interstitial with a substitutional guest. Compounds haven't been checked. In three tests in Al and Cu, a larger cell moved r²SCAN's values by 0.001 to 0.08 eV (2 to 60%)."], "members": [{"member": "Cu, with Al (in place of Cu)", "note": "r²SCAN's are 2.70 Å apart. Its own record lists doubts.", "r²SCAN": -0.176, "PBEsol": -0.191, "RPBE": -0.146}, {"member": "Ir, with Al (in place of Ir)", "note": "r²SCAN's are 2.82 Å apart.", "r²SCAN": -0.162, "PBEsol": -0.14, "RPBE": -0.144}, {"member": "Mo, with Al (in place of Mo)", "note": "r²SCAN's are 2.76 Å apart. Its own record lists doubts.", "r²SCAN": -0.33, "PBEsol": -0.329, "RPBE": -0.325}, {"member": "NiSi, with Al (in place of Si)", "note": "r²SCAN's are 2.72 Å apart.", "r²SCAN": -0.061, "PBEsol": -0.052, "RPBE": -0.05}, {"member": "Rh, with Al (in place of Rh)", "note": "r²SCAN's are 2.82 Å apart.", "r²SCAN": -0.177, "PBEsol": -0.168, "RPBE": -0.171}, {"member": "Ru, with Al (in place of Ru)", "note": "r²SCAN's are 2.74 Å apart. Its own record lists doubts.", "r²SCAN": 0.079, "PBEsol": 0.09, "RPBE": 0.056}], "agreement": {"margin": 0.02, "all methods": {"on_each_member's_sign": {"agree": 6, "disagree": 0}, "on_each_pair's_order": {"agree": 12, "disagree": 1, "too_close_to_tell": 2}}, "PBEsol against r²SCAN": {"on_each_member's_sign": {"agree": 6, "disagree": 0}, "on_each_pair's_order": {"agree": 12, "disagree": 0, "too_close_to_tell": 3}, "mean_difference": 0.00617, "mean_absolute_difference_as_percent_of_the_mean_size": 6.8, "mean_absolute_difference_in_changes_between_members_as_percent_of_their_mean_size": 8.9}, "RPBE against r²SCAN": {"on_each_member's_sign": {"agree": 6, "disagree": 0}, "on_each_pair's_order": {"agree": 12, "disagree": 0, "too_close_to_tell": 3}, "mean_difference": 0.00783, "mean_absolute_difference_as_percent_of_the_mean_size": 9.4, "mean_absolute_difference_in_changes_between_members_as_percent_of_their_mean_size": 12.8}}}]}